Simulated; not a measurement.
{"formula": "Au3Sn2Sb2", "space_group": "C2/m", "property": "orbital make-up of the electronic states", "method": {"name": "r²SCAN+rVV10, with Löwdin's projections of the states", "program": "our DFT code", "known_error": "In our tests on 61 crystals, our DFT code and VASP agreed within 0.05 eV on a centre and 1 point on a share nine times in ten, but another choice of orbitals often changes a share by 10 to 60% of itself, and typically moves a centre by 0.1 eV, or by 0.3 for an early metal's d and 0.7 for a metal's p."}, "notes": ["Our DFT code projects the states on free atoms' orbitals, made orthogonal by Löwdin's method, and our own script averages over energy, so counts and shares are approximate.", "A shell's centre is the mean energy of the middle 80% of its filled states, over all its element's atoms, and its marks are the means around their 10% and 90% points. Its count includes its share of the bonds, so a formally empty shell has one too.", "Energies are from the Fermi level, and states are counted down to −12 eV, or −17 for Sn 5s, Sn 5p, Sb 5s and Sb 5p. A shell may have gaps between its marks, so its centre is a mean and needn't be a level. Weight in a distant band can pull a mark far out, and the centre too.", "Densities of states are of both spins, and are converged to about 5%, except beside narrow peaks and in dips. Those at the Fermi level are averaged over about 0.1 eV, so beside a steep edge they take in its tail.", "The rest of the states lies in shells that aren't named, such as most elements' outer s, or in no orbital, as between the atoms. Most metals' empty p shells aren't projected on, so their neighbours' counts and shares take in part of that weight.", "These states are calculated without spin–orbit coupling, which would split Au 5d, Sb 5p and Sn 5p."], "values": {"filled_shells": {"Au 5d": {"electrons_per_atom": 9.6, "centre_eV": -5.27, "lower_mark_eV": -6.6, "upper_mark_eV": -3.7}, "Sn 5s": {"electrons_per_atom": 1.7, "centre_eV": -7.07, "lower_mark_eV": -9.7, "upper_mark_eV": -1.9}, "Sn 5p": {"electrons_per_atom": 2.5, "centre_eV": -3.55, "lower_mark_eV": -7.7, "upper_mark_eV": -0.5}, "Sb 5s": {"electrons_per_atom": 1.8, "centre_eV": -9.43, "lower_mark_eV": -11.4, "upper_mark_eV": -3.2}, "Sb 5p": {"electrons_per_atom": 3.4, "centre_eV": -3.42, "lower_mark_eV": -6.9, "upper_mark_eV": -0.7}}, "states_at_the_fermi_level_per_eV_per_atom": 0.38, "mean_states_per_eV_per_atom_in_ranges_from_the_fermi_level": {"−1.5 to 0 eV": 0.4, "−0.3 to 0 eV": 0.39, "0 to 0.3 eV": 0.38, "0 to 1.5 eV": 0.38}, "shares_at_the_fermi_level_percent": {"Sb 5p": 34, "Sn 5p": 33, "Au 5d": 11, "Sn 5s": 6, "Sb 5s": 5, "the rest": 11}, "states_at_the_fermi_level_per_eV_per_atom_of_its_element": {"Au 5d": 0.097, "Sn 5s": 0.082, "Sn 5p": 0.44, "Sb 5s": 0.07, "Sb 5p": 0.46}}, "structure": {"cell": {"a": 12.797, "b": 4.379, "c": 7.172, "beta": 123.38}, "sites": [["Au", "2a", 0, 0, 0], ["Au", "4i", 0.2738, 0, 0.2872], ["Sn", "4i", 0.3613, 0, 0.0102], ["Sb", "4i", 0.1051, 0, 0.4646]], "relaxed_in": "r²SCAN+rVV10", "starting_structure": "a calculated one from the Alexandria database"}, "ground_state": {"method": "r²SCAN+rVV10", "program": "our DFT code", "energy_above_hull_meV_per_atom": 29, "magnetic_order": "none"}, "notes_on_the_results": {"notes": ["Within 1.5 eV of the Fermi level the density of states, per eV and atom and averaged over about 0.1 eV, is highest (0.44) at the lower end of that range. Within 1.5 eV of the Fermi level it is lowest (0.28) at +0.80 eV."]}, "run_times": {"this_property": ["Our DFT code, r²SCAN+rVV10 single point with density of states (7 atoms, 10×10×10 k-mesh, 18×18×18 k-mesh for the density of states): 86 s on 16 vCPUs (AMD EPYC)."]}}